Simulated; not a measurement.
{"formula": "Sr3Sc4O9", "space_group": "R3", "property": "piezoelectric response", "method": {"name": "r²SCAN, from the Berry phases and stresses of strained cells, the Born charges and the vibrations at Γ, at 0 K", "program": "dft", "known_error": "In our tests of r²SCAN on three crystals like wurtzite, d₃₃ was 2 to 20% from the measured one, and a soft crystal's coefficients, or those whose electrons' and atoms' parts largely cancel, can be much further off."}, "notes": ["The coefficients are the independent ones of one domain, in Voigt's notation, with x along a and y in the plane of a and b. e is for a held strain, and d for a free crystal.", "The remaining notes are on the crystal's structure and ground state.", "The gap in r²SCAN is typically 20 to 30% too narrow, by our tests."], "values": {"largest_longitudinal_e_C_per_m2": 3.14, "largest_longitudinal_d_pC_per_N": 13.2, "largest_shear_d_pC_per_N": 12.0, "size_of_hydrostatic_d_pC_per_N": 8.7, "largest_longitudinal_g_mV_m_per_N": 23.3, "largest_thickness_coupling_k2_percent": 6.8, "largest_shear_thickness_coupling_k2_percent": null, "largest_clamped_film_e31f_C_per_m2": 0.72, "largest_harvesting_figure_GPa": 1.8, "e_C_per_m2": {"e11": -0.11, "e14": 0.23, "e15": -0.14, "e22": 0.02, "e31": -0.03, "e33": -3.14}, "d_pC_per_N": {"d11": -0.6, "d14": 5.2, "d15": -3.4, "d22": 0.2, "d31": 2.2, "d33": -13.2}, "elastic_constants_GPa": {"C11": 246, "C12": 103, "C13": 61.2, "C33": 259, "C44": 42.6, "C14": -3.8, "C15": -0.2}}, "structure": {"cell": {"a": 5.671, "c": 23.6}, "sites": [["Sr", "3a", 0, 0, 0], ["Sr", "3a", 0, 0, 0.1686], ["Sr", "3a", 0, 0, 0.5774], ["Sc", "3a", 0, 0, 0.3029], ["Sc", "3a", 0, 0, 0.4276], ["Sc", "3a", 0, 0, 0.7415], ["Sc", "3a", 0, 0, 0.8669], ["O", "9b", 0.0127, 0.5733, 0.0294], ["O", "9b", 0.1068, 0.3347, 0.9182], ["O", "9b", 0.1151, 0.7735, 0.4763]], "relaxed_in": "r²SCAN", "starting_structure": "a calculated one from the Alexandria database"}, "ground_state": {"method": "r²SCAN", "program": "dft", "energy_above_hull_meV_per_atom": 39, "magnetic_order": "none"}, "notes_on_the_results": {"notes": ["The longitudinal e is largest in size along c, at −3.14 C/m². Of that, −0.01 comes from the electrons with the atoms held, and −3.13 from the atoms' shifts, to which the vibration at 41 cm⁻¹ (78% Sr and 17% O, by kinetic energy) gives −2.98.", "A plate's most nearly longitudinal thickness vibration has a coupling k² of up to 6.8%, with the plate's normal along c. Along it, the static permittivity with the cell held is 59.3, and the stiffness against stretching is 259 GPa. A shear thickness vibration's k² is too unsure to count as a result, since a small error in the forces would change it by more than a quarter.", "In a film that its substrate holds in the plane, the transverse coefficient e₃₁,f, which is the charge on its faces for a stretch in the plane, is up to 0.72 C/m² in size, with the film's normal along c. With that normal, e₃₁,f is +0.71 C/m² for any stretch in the plane. Of the +0.71, +0.01 comes from the electrons with the atoms held, and +0.70 from the atoms' shifts, to which the vibration at 41 cm⁻¹ (78% Sr and 17% O, by kinetic energy) gives +0.76. The harvesting figure e₃₁,f²/ε is up to 1.8 GPa, with the normal along (x, y, z) = (0.22, 0.93, 0.29), where e₃₁,f is 0.59 C/m² in size and the film's relative permittivity is 21.8.", "In size, the largest longitudinal d is 13.2 pC/N, along c. The largest voltage coefficient g of a plate with electrodes on its faces, which is d over the free crystal's permittivity, both along its normal, is 23.3 mV m/N, along c. The largest shear coefficient of any cut is 12.0 pC/N in size, with the field along (x, y, z) = (−0.63, 0.00, 0.78), and the shear in a plane that contains the field. The hydrostatic coefficient, which is the polarisation that an equal pressure on all sides gives, is 8.7 pC/N in size. For a field along the polar axis, in whichever sense gives the larger result, the least of the three principal strain coefficients is −2.2 pC/N.", "Those oversensitive figures came out as follows: the shear k² 3.9%."]}, "run_times": {"this_property": ["r²SCAN DFPT Γ-point phonons, permittivity and Born charges with their ground state (16 atoms, 49 k-points, 49-point k-mesh for the density and further k-points of its own for the field's response): 30 s on 16 vCPUs (AMD EPYC).", "r²SCAN single point with Berry-phase polarisation (16 atoms, 5×5×5 k-mesh): 31 s on 4 vCPUs (AMD EPYC).", "r²SCAN single point with Berry-phase polarisation, 4 runs (16 atoms, 5×5×5 k-mesh): 33 to 39 s each on 16 vCPUs (AMD EPYC), summing to 2.3 min.", "Together these used 47 vCPU-minutes."]}}